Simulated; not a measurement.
{"material": "amorphous Zr₄₃Ti₂₉Hf₁₅Al₁₃ oxide", "family": "amorphous high-κ oxides", "design": {"base": "Zr", "second": "Hf", "second_percent": 15, "third": "Ti", "third_percent": 29, "fourth": "Al", "fourth_percent": 13, "nitrogen": 0}, "nominal_atomic_percent": {"Al": 4.43, "Hf": 5.11, "O": 65.93, "Ti": 9.88, "Zr": 14.65}, "method": "The learned potential PET-MAD-S 1.6 cooled 6 melts of about 99 atoms (starting temperature 3600 to 4000 K) at 79 to 87 K/ps, with its pressure corrected to DFT's, to 45% of their starting temperature, and then to 300 K in a few ps. r²SCAN+rVV10 then relaxed each glass's atoms and volume at 0 K. Springs kept the hot anions from pairing. So fast a quench leaves more disorder than a real glass has, and the composition may really crystallise or unmix. VASP then calculated the cells in r²SCAN+rVV10 at one k-point, without spin. A cell counts as relaxed if no force is over 0.15 eV/Å. A learned potential proposes how the ions follow a strain or a field, and directions in which it slides are pinned. That can leave one cell's modulus a fifth too high. The moduli are Voigt's averages, an upper bound. Neighbours are counted within 1.32 times the cation's usual distance to its three nearest anions, and their means are over the cations. The mean bond length averages each kind of bond's median. The formation energy is from the elements' crystals and molecules, whose runs had their own cutoff and k-meshes, with no correction. The electrons' responses are plain r²SCAN's. The spectrum is of independent electrons on a finer mesh, with the empty bands raised by HSE06's shift. Tauc's line is fitted where α is 30,000 to 200,000 per cm, and no gap is given where it ends well below the cells' lowest transitions. The index is at 633 nm, from ε∞ in a finite field, with that spectrum's dispersion.", "check_against_measurements": {"summary": "Against measurements on dense films and bulk glasses of oxides and oxynitrides, this method's mean error, and its root-mean-square error in a change, were: density 1% low and 5% (45 cases); Young's modulus 18% low and 21% (29 cases); index 1% high and 3% (34 cases); dielectric constant κ 3% low and 37% (76 cases); Tauc gap 13% low and 23% (31 cases, and 1 with no value). Over amorphous materials of all sorts, they were 1% high and 2% for 50 bond lengths, and 1% high and 13% for 53 coordination numbers. No formation energy or thermal conductivity was compared.", "properties": {"density": {"bar": "met", "least_change_taken_as_resolved": "12%"}, "Young's modulus": {"bar": "missed, with an error in a change of 21% (23% among films), against a bar of 11% and 64% for predicting no change", "least_change_taken_as_resolved": "26%"}, "refractive index": {"bar": "missed, with an error in a change of 4.1% among films, against a bar of 3.5% and 19% for predicting no change", "least_change_taken_as_resolved": "7%"}, "dielectric constant κ": {"bar": "missed, with an error in a change of 37% (45% among films), against a bar of 15% and 90% for predicting no change", "least_change_taken_as_resolved": "57%"}, "Tauc gap": {"bar": "missed, with an error in a change of 23%, against a bar of 9% and 39% for predicting no change", "least_change_taken_as_resolved": "26%"}, "mean bond length": {"bar": "missed, with an error in a change of 2.7% among films, against a bar of 2% and 22% for predicting no change", "least_change_taken_as_resolved": "4%"}, "mean coordination number": {"bar": "missed, with an error in a change of 13% (15% among films), against a bar of 10% and 69% for predicting no change", "least_change_taken_as_resolved": "17%"}}}, "known_limit": "In the comparison with measurements, five of nine films with much La or Zr had a calculated κ of 1.6 to 1.8 times the measured one, though two of LaLuO₃ had a third too little. So a rise in κ that comes from adding either may not be real.", "density_g_per_cm3": {"mean": 5.516, "standard_error": 0.053, "cells": 6}, "youngs_modulus_gpa": {"mean": 144.275, "standard_error": 4.58, "cells": 6}, "refractive_index": {"mean": 2.218, "standard_error": 0.015, "cells": 4}, "static_dielectric_constant": {"mean": 23.907, "standard_error": 0.462, "cells": 4}, "tauc_gap_ev": {"mean": 4.304, "standard_error": 0.038, "cells": 4}, "mean_coordination": {"mean": 6.045, "standard_error": 0.069, "cells": 6}, "mean_bond_length_angstrom": {"mean": 2.047, "standard_error": 0.007, "cells": 6}, "formation_energy_ev_per_atom": {"mean": -3.519, "standard_error": 0.004, "cells": 6}, "reuss_lower_bound_on_youngs_modulus_gpa": 131.656, "neighbours": {"Al": {"O": {"number": 4.769, "median_distance_angstrom": 1.809}}, "Hf": {"O": {"number": 6.533, "median_distance_angstrom": 2.109}}, "O": {"Al": {"number": 0.317, "median_distance_angstrom": 1.809}, "Hf": {"number": 0.501, "median_distance_angstrom": 2.109}, "Ti": {"number": 0.818, "median_distance_angstrom": 1.931}, "Zr": {"number": 1.486, "median_distance_angstrom": 2.141}}, "Ti": {"O": {"number": 5.424, "median_distance_angstrom": 1.931}}, "Zr": {"O": {"number": 6.678, "median_distance_angstrom": 2.141}}}, "spectrum": {"note": "Near and below the gap it includes the defect states that so fast a quench leaves.", "photon_energy_ev": [3.3, 3.8, 4.3, 4.8, 5.3, 5.8, 6.3, 6.8, 7.3], "epsilon_2": [0.0, 0.0, 0.042, 0.537, 1.867, 3.074, 3.802, 4.325, 4.939]}, "notes_on_the_results": {"remarks": ["HSE06's highest filled and lowest empty levels at Γ, which may be a defect's, lie 4.41, 3.98, 4.32, 4.24 eV apart in the cells. It puts the six levels on each side of the gap 1.22 eV further apart, on average, than r²SCAN does.", "Tauc's line is fitted to the cells' mean r²SCAN spectrum of independent electrons, raised by that much, where α is 30,000 to 200,000 cm⁻¹. α first reaches 10,000 cm⁻¹ at 4.45 eV and 100,000 cm⁻¹ at 5.05 eV.", "The cells' own indices are 2.218, 2.248, 2.227, 2.177, and those cells' mean density is 5.579 g/cm³."]}, "run_times": ["melt and quench on the learned potential PET-MAD-S 1.6 (with VASP's single points, to correct its pressure), 6 runs (97 to 100 atoms): 7,050 to 7,320 s each on 4 vCPUs (AMD EPYC).", "r²SCAN+rVV10 relaxation in VASP, 6 runs (97 to 100 atoms): 320 to 873 s each on 16 vCPUs (AMD EPYC).", "r²SCAN response to a field in VASP, 4 runs (97 to 100 atoms): 1,435 to 3,286 s each on 16 vCPUs (AMD EPYC, Intel Xeon).", "r²SCAN+rVV10 force constants in VASP, 4 runs (97 to 100 atoms): 649 to 1,382 s each on 16 vCPUs (AMD EPYC).", "r²SCAN+rVV10 elastic constants in VASP, 6 runs (97 to 100 atoms): 879 to 1,309 s each on 16 vCPUs (AMD EPYC, Intel Xeon).", "HSE06 levels in VASP, 4 runs (97 to 100 atoms): 227 to 291 s each on 16 vCPUs (AMD EPYC).", "r²SCAN optical spectrum in VASP, 4 runs (97 to 100 atoms): 719 to 991 s each on 16 vCPUs (AMD EPYC, Intel Xeon)."]}